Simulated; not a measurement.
{"formula": "Sc3Ru4Sn", "space_group": "R-3m", "property": "plasma frequency and Fermi velocity", "method": {"name": "r²SCAN", "program": "The DFT code and BoltzTraP2 26.3.1", "known_error": "In our tests on 28 metals, its plasma frequencies missed the measured ones by 13% in the median and were mostly too high, most of all in the magnets Fe and FeSn, at 1.7 and 2.6 times the measured."}, "notes": ["BoltzTraP2 interpolated the bands from 396 irreducible k-points. The sums over the Fermi surface are at 300 K, without spin–orbit coupling. The plasma frequency is Drude's, unscreened. All electrons are taken to have one mean free path λ, which isn't calculated. Correlations that make electrons heavier are left out."], "structure": {"cell": {"a": 4.519, "c": 22.086}, "sites": [["Sc", "3a", 0, 0, 0], ["Sc", "6c", 0, 0, 0.2486], ["Ru", "6c", 0, 0, 0.1255], ["Ru", "6c", 0, 0, 0.3762], ["Sn", "3b", 0, 0, 0.5]], "relaxed_in": "r²SCAN", "starting_structure": "a calculated one from the Alexandria database"}, "values": {"plasma_frequency_eV": 4.0, "rms_fermi_velocity_1e5_m_per_s": 3.94, "resistivity_times_mean_free_path_1e-16_ohm_m2": 13.2, "lowest_plasma_frequency_eV": 3.98, "highest_plasma_frequency_eV": 4.06, "resistivity_times_mean_free_path_along_best_axis_1e-16_ohm_m2": 12.7, "resistivity_times_mean_free_path_along_worst_axis_1e-16_ohm_m2": 13.5}, "ground_state": {"method": "r²SCAN", "program": "dft", "energy_above_hull_meV_per_atom": 9, "magnetic_order": "none"}, "notes_on_the_results": {"notes": ["The plasma frequency is 3.98 eV in the ab plane and 4.06 along c, with a root mean square of 4.00. On their own k-mesh, these sums have 0.64 states per eV and atom at the Fermi level.", "The resistivity times λ is 13.5 × 10⁻¹⁶ Ω m² in the ab plane and 12.7 along c, with a harmonic mean of 13.2."]}, "run_times": {"this_property": ["r²SCAN single point with band energies, 2 runs (8 atoms, 392 k-points): 15 s (bands at 58 k-points) and 21 s (bands at 169 k-points) on 4 vCPUs (AMD EPYC).", "r²SCAN single point with band energies, 3 runs (8 atoms, 392 k-points): from 12 s (bands at 320 k-points) to 13 s (bands at 396 k-points) on 16 vCPUs (AMD EPYC), summing to 37 s.", "BoltzTraP2, band interpolation and Boltzmann transport, 3 runs (8 atoms, 6 bands): from 5 s (58 irreducible k-points) to 5 s (396 irreducible k-points) on 4 vCPUs (Intel Xeon), summing to 15 s.", "Together these used 13 vCPU-minutes."]}}